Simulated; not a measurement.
{"formula": "CsNiThSe3", "space_group": "P-1", "property": "band gap", "method": {"name": "HSE06, without phonons or spin–orbit coupling, but for the values that name the coupling", "program": "dft", "known_error": "In our tests on 44 magnetic insulators of 3d metals, HSE06 missed the measured gap, mostly an edge of absorption, by 0.7 eV on average, and was usually too wide."}, "notes": ["Whether the gap is direct is judged in the zone of the magnetic cell, which is twice as large as the crystal's primitive cell and folds its bands.", "HSE06 can open a false gap in a magnetic chalcogenide, pnictide or intermetallic compound of V, Cr, Fe, Co or Ni that is really a metal, or make a real gap far too wide: in one of our tests three times the measured one.", "That is with the moments along c, and is only an estimate, since a magnet's band edges may be other states in the two methods.", "The remaining notes are on the crystal's structure and ground state.", "r²SCAN's large moments can open a gap in a chalcogenide or pnictide of Fe, Co or Ni that is really a metal, as FeSe is, though a real gap may also be over twice as wide.", "r²SCAN+rVV10 can choose the wrong magnetic order, or give one to a crystal that really has none."], "structure": {"cell": {"a": 4.176, "b": 9.775, "c": 9.903, "alpha": 68.09, "beta": 89.89, "gamma": 89.2}, "sites": [["Cs", "2i", 0.239, 0.2867, 0.2476], ["Ni", "2i", 0.1935, 0.4234, 0.5854], ["Th", "2i", 0.2549, 0.811, 0.1676], ["Se", "2i", 0.2406, 0.3841, 0.8493], ["Se", "2i", 0.2514, 0.9712, 0.8439], ["Se", "2i", 0.2826, 0.6854, 0.4741]], "relaxed_in": "r²SCAN+rVV10", "starting_structure": "a calculated one from the Alexandria database"}, "values": {"band_gap_eV": 1.83, "gap_type": "direct", "least_direct_gap_eV": 1.83, "band_gap_with_spin_orbit_eV": 1.83}, "ground_state": {"method": "r²SCAN+rVV10", "program": "dft", "energy_above_hull_meV_per_atom": 48, "band_gap_eV": 0.76, "band_gap_with_spin_orbit_eV": 0.75, "magnetic_order": "antiferromagnetic"}, "notes_on_the_results": {"notes": ["Spin–orbit coupling doesn't change the gap in r²SCAN+rVV10 on this structure, and so is taken not to change HSE06's.", "The remaining notes are on the crystal's structure and ground state.", "The crystal's relaxation began in space group P2_1/m with 12 atoms in the primitive cell, and didn't keep that symmetry."]}, "run_times": {"this_property": ["HSE06 single point with band energies (24 atoms, 12 k-points, bands at 10 k-points, spin-polarised): 2.6 min on 32 vCPUs (Intel Xeon)."]}}